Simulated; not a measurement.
{"formula": "Ni5Cu2Sn", "space_group": "I4/mmm", "property": "relaxed structure and formation energy", "method": {"name": "r²SCAN", "program": "dft", "known_error": "On magnetic metals in our tests, it missed measured formation enthalpies by 0.08 eV per atom and volumes by 2% on average. Its competing phases and elements may have used any of our builds. Put on one zero, their energies agreed within 0.13 meV per atom in nine of ten, but about one magnetic run in fifty ended in another state."}, "notes": ["A learned potential took the relaxation's first steps, and DFT finished it. No distortion of lower symmetry was looked for, except any that an order of spins or orbitals brings, so the crystal may be unstable against one.", "The values with spin–orbit coupling rest on a further run, with no atom moved and the spins started along c. All the others leave it out.", "The hull is built from a list of measured and predicted phases of these elements, in the same method. Most of those were relaxed by a learned potential and then loosely by DFT, which in a few left the potential's cell as it was.", "In our tests the cohesive energies of 22 transition metals missed by 0.4 eV per atom on average, and a compound carries its elements' errors in proportion.", "The states at the Fermi level are averaged over about 0.1 eV.", "A label such as Ni1 counts that element's sites, in the structure's order.", "The formation energy is relative to ferromagnetic fcc Ni, fcc Cu and grey Sn.", "Our list of phases has no other structure of this formula, so none was compared.", "r²SCAN puts grey tin, the reference for Sn, about 0.1 eV per atom too far below white tin, the metal (against the real difference in Mehl et al., arXiv:2010.07168). So a metal's formation energy can be about 0.1 eV too high for each Sn atom, as our fit to measured intermetallics also finds, with a wide scatter. That changes its energy above the hull only where elemental Sn is a competing phase."], "caution": "Some of these results are doubtful; see the notes after them.", "values": {"formation_energy_eV_per_atom": -0.021, "energy_above_hull_meV_per_atom": 47, "cohesive_energy_eV_per_atom": 4.31, "band_gap_eV": 0.0, "states_at_fermi_level_per_eV_per_atom": 0.78, "unenhanced_sommerfeld_coefficient_mJ_per_K2_per_mol_of_atoms": 1.85, "density_g_per_cm3": 9.53, "volume_Å3_per_atom": 11.74, "magnetic_order": "ferromagnetic", "kind_of_order_is_decided_in_this_method": false, "net_moment_μB_per_formula_unit": 0.55, "formation_energy_with_spin_orbit_eV_per_atom": -0.021, "band_gap_with_spin_orbit_eV": 0.0, "dimensions_of_bonding": 3, "is_polar": false, "nearest_neighbours_Å": {"Ni–Cu": 2.45, "Ni–Ni": 2.58, "Ni–Sn": 2.58}, "neighbours": {"Ni1": "8 Ni at 2.58 Å and 4 Sn at 2.62 Å [cuboctahedron]", "Ni2": "4 Cu (2 at 2.45 and 2 at 2.47 Å), 6 Ni (2 at 2.58 and 4 at 2.62 Å) and 2 Sn at 2.58 Å [cuboctahedron]", "Cu": "8 Ni (4 at 2.45 and 4 at 2.47 Å) and 4 Cu at 2.62 Å [cuboctahedron]", "Sn": "12 Ni (8 at 2.58 and 4 at 2.62 Å) [cuboctahedron]"}, "shortest_distances_of_other_pairs_Å": {"Cu–Sn": 3.43, "Sn–Sn": 3.71}, "lowest_mixture_of_other_formulas": [{"formula": "Ni", "share_of_atoms": 0.438}, {"formula": "Ni3Sn2", "space_group": "Pnma", "share_of_atoms": 0.312, "formation_energy_eV_per_atom": -0.215, "structure_is_from": "the Materials Project"}, {"formula": "Cu", "share_of_atoms": 0.25}], "energy_above_that_mixture_meV_per_atom": 47}, "structure": {"cell": {"a": 3.709, "c": 13.655}, "sites": [["Ni", "2a", 0, 0, 0], ["Ni", "8g", 0, 0.5, 0.1313], ["Cu", "4e", 0, 0, 0.249], ["Sn", "2b", 0, 0, 0.5]], "relaxed_in": "r²SCAN", "before_relaxation": {"source": "a calculated one from the Alexandria database", "space_group": "I4/mmm", "cell": {"a": 3.75, "c": 13.831}, "sites": [["Ni", "2a", 0, 0, 0], ["Ni", "8g", 0, 0.5, 0.1312], ["Cu", "4e", 0, 0, 0.249], ["Sn", "2b", 0, 0, 0.5]]}}, "notes_on_the_results": {"notes": ["The relaxed crystal is itself among the listed phases, one from Alexandria.", "The magnetic order is undecided, since the lowest states are too close to rank with confidence. DFT often gives a metal weak moments that the real one lacks, so this one's may not be real.", "Its states at the Fermi level have no value with spin–orbit coupling, since the ground state and the further runs with it and without it don't all have the same net moment, which may or may not be the coupling's doing."]}, "run_times": {"relaxation_and_ground_state": ["The learned potential PET-OMat, first guess at the structure, which DFT may not use (8 atoms): 9 s on 4 vCPUs (AMD EPYC).", "r²SCAN single point, 17 runs: from 13 s (8 atoms, 100 k-points, spin-polarised) to 1.9 min (8 atoms, 1,125 k-points, spin-polarised) on 4 vCPUs (Intel Xeon), summing to 13 min.", "r²SCAN single point, 4 runs (16 atoms, 200 k-points, spin-polarised, light settings): 28 to 52 s each on 16 vCPUs, summing to 2.4 min.", "r²SCAN relaxation, 2 runs (8 atoms, 400 k-points, spin-polarised): 9 s (4 steps) and 13 s (5 steps) on 16 vCPUs (AMD EPYC).", "r²SCAN single point with band energies (8 atoms, 1,125 k-points, bands at 223 k-points, spin-polarised): 21 s on 16 vCPUs (AMD EPYC).", "r²SCAN single point with density of states (8 atoms, 243 k-points, 1,944-point k-mesh for the density of states, spin-polarised): 13 s on 16 vCPUs (AMD EPYC).", "r²SCAN+SOC single point with density of states (8 atoms, 243 k-points, 1,944-point k-mesh for the density of states): 28 s on 16 vCPUs (AMD EPYC).", "Together these used 1.9 vCPU-hours."]}}